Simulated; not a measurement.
{"formula": "NdBi2O4Br", "space_group": "P4/mmm", "property": "point defect", "of": {"defect": "Bi vacancy"}, "method": {"name": "r²SCAN supercell at one k-point, searched from several starting structures in PBEsol, corrected for its size, and set against HSE06's band edges", "program": "VASP 6.6.1, with our DFT code for the band edges and the permittivity, and pydefect 0.10.1 for the correction"}, "notes": ["Charges from +1 to −3 were calculated, in a supercell of 64 atoms whose images lie 11.2 Å apart. There, at one mean-value k-point, away from Γ, VASP relaxed 24 defect structures with PBEsol, and then, with r²SCAN, the best at each charge that the defect held. A relaxation stops, often at its first step in the second functional, once it is predicted to gain under 4 meV more in the first or 8 meV in the second, and that gain is counted. One that runs out of steps may have up to 50 meV left. The size correction (after Kumagai and Oba) uses a static permittivity of 15 to 35 by axis.", "The competing phases have Nd only as trivalent, so a real phase with another valence could raise the defect's least cost.", "At a charge of −1 or above, the vacancy's holes can bond the anions around it in many ways. So further starting structures brought those anions together, or moved one towards the empty site. The most promising new structures, if any, were also relaxed in r²SCAN, and count where it finds them clearly lower. A still lower one isn't ruled out.", "Br₂ and O₂ are taken as no richer than at 1000 K and 1 bar, and all else is at 0 K.", "The remaining notes are on the crystal's structure and ground state.", "Nd is calculated as trivalent, with its 4f electrons held in the core, so their moment and levels are left out. Its PAW file is pslibrary's, regenerated with an added f projector that was set by agreement with VASP.", "The gap in r²SCAN is typically 20 to 30% too narrow, by our tests.", "With spin–orbit coupling a gap in r²SCAN is usually too narrow, so it needn't be nearer the real one than the gap without.", "The ground state's values with spin–orbit coupling are our DFT code's without it, plus the changes that VASP finds in r²SCAN, since our DFT code can't add it with our PAW files that hold 4f electrons in the core."], "caution": "Some of these results are doubtful; see the notes after them.", "values": {"host_band_gap_eV": 2.14, "stable_charges": null, "transition_levels": [{"charges": "+1/0", "above_valence_band_eV": 0.94, "below_conduction_band_eV": 1.2}, {"charges": "0/-1", "above_valence_band_eV": null, "below_conduction_band_eV": null}, {"charges": "-1/-3", "above_valence_band_eV": null, "below_conduction_band_eV": null}], "formation_energy_with_fermi_level_at_valence_band_top_eV": {"+1": 3.24, "0": 4.18, "-1": null, "-3": 7.01}, "formation_energy_with_fermi_level_in_mid_gap_eV": null, "growth_for_these_energies": {"favours_the_defect": "most", "chemical_potentials_from_elements_at_0_K_eV": {"Bi": -2.01}, "in_equilibrium_with": ["Br₂ gas at 1000 K and 1 bar", "O₂ gas at 1000 K and 1 bar", "solid Nd₃O₄Br (structure by analogy)"]}, "opposite_growth": {"chemical_potentials_from_elements_at_0_K_eV": {"Bi": 0.0}, "in_equilibrium_with": ["elemental Bi"], "adds_to_formation_energy_eV": 2.01}, "unpaired_electrons": {"+1": 2, "0": 1, "-1": 0, "-3": 0}, "capture_of_a_carrier": {"charge_before": 1, "captures": "electron", "zero_phonon_line_eV": 1.2, "relaxation_energy_eV": 1.36, "mean_phonon_energy_meV": 86, "huang_rhys_factor": null, "classical_barrier_to_nonradiative_capture_eV": 0.0, "emission_peak_if_radiative_eV": null, "emission_width_at_300_K_eV": null}}, "structure": {"cell": {"a": 3.945, "c": 9.344}, "sites": [["Nd", "1a", 0, 0, 0], ["Bi", "2h", 0.5, 0.5, 0.272], ["O", "4i", 0, 0.5, 0.1571], ["Br", "1b", 0, 0, 0.5]], "relaxed_in": "r²SCAN", "starting_structure": "a measured one from the Crystallography Open Database"}, "ground_state": {"method": "r²SCAN", "program": "our DFT code", "energy_above_hull_meV_per_atom": 0, "magnetic_order_without_4f_moments": "none"}, "notes_on_the_results": {"notes": ["Aligned by the mean electrostatic potential, HSE06's valence-band top lies 0.41 eV below r²SCAN's, and its conduction-band bottom 0.12 eV above r²SCAN's, whose gap is 1.61 eV with the supercell's settings. These values leave out spin–orbit coupling, which narrows the ground state's gap by 0.17 eV. The 4f electrons of Nd are held in the core, so any band edge, level or trapping that they would bring is left out. Unless it is said below, a deep level stays put while those edges move, so its depth changes by that edge's shift.", "At a charge of −3, its 4 nearest O (at first 2.25 Å away) move about 0.35 Å outwards. At a charge of 0, with one unpaired electron and 93% of the atoms' spin on two O, its 4 nearest O (at first 2.25 Å away) move by up to 0.5 Å outwards and 0.6 Å inwards, and two O have formed a bond of 1.38 Å. At a charge of +1, with two unpaired electrons and 90% of the atoms' spin on two O, one O atom nearby moves 1.0 Å towards the site, and then has 1 O at 1.23 Å, while one other O atom moves 1.0 Å towards the site.", "At a charge of −1 it or the atoms near it can rearrange, but the best such structure that was found misses being stable by 0.49 eV where it comes nearest: one O atom nearby moves 2.0 Å, and then has 1 O at 1.51 Å, while one other O atom moves 1.1 Å away from the site.", "At a charge of +1 the defect can capture an electron from the conduction-band bottom, which frees 1.20 eV. The atoms then move, by 4.1 amu^½ Å in mass-weighted distance, and give 1.36 eV to phonons, which is more than that, so it gives off no light. Of that relaxation, 0.29 eV is the correction for the cell's size, mostly for the ions' polarisation beyond it. The motion and its forces are only those within the cell. By the forces that set off that motion, the phonons' mean energy is 86 meV, and so the Huang–Rhys factor is 16. The two states' parabolas cross 0.00 eV up, which is the classical barrier to capture without light. Any error in HSE06's gap passes into these energies. Stiff modes rule the phonons' mean energy, and far softer ones the atoms' motion, so that Huang–Rhys factor can't be trusted. In our tests in GaN, this method's emission peaks were 0.15 to 0.9 eV too low.", "The closed shell at a charge of −1 came out unstable beside a stable open one, from whose structure it wasn't started. So a lower form or spin of it may have been missed, and its energy and levels aren't settled. That charge may be the lowest in mid-gap, so the energy there isn't settled.", "These numbers aren't settled, and are only for information. The charges that came out stable are +1, 0 and −3. With the Fermi level at the valence-band top, the formation energy came out at 5.61 eV at a charge of −1. Counted from the valence-band top, the runs put the level (0/−3) at 0.94 eV. In mid-gap the formation energy came out at 3.80 eV.", "With the Fermi level at the valence-band top, the formation energy is 6.10 eV at a charge of −2. By these runs that charge is never stable.", "The size correction reaches 1.7 eV, so the energy at a charge of −3 is less sure. Each charge's spin was chosen at a k-point that splits degenerate levels, and in PBEsol unless another came close there, so a higher one may be the true one. Only the nearest neighbours are listed, so longer bonds may be left out.", "The remaining notes are on the crystal's structure and ground state.", "The ground state's band edges weren't searched for again with spin–orbit coupling, so its gap with that may be too wide."], "on_the_method": {"known_error": "This sort of defect wasn't checked systematically, but donors' levels deeper than 0.1 eV were 0.4 eV from measured ones on average, and anion vacancies' 0.6 eV; formation energies were 0.5 eV off for Schottky and Frenkel pairs, nearly all in halides, and a like calculation of neutral oxygen vacancies was 0.8 eV off."}}, "run_times": {"this_property": ["Our DFT code, r²SCAN single point, 2 runs (8 atoms): 5 s (64 k-points) and 6 s (256 k-points) on 4 vCPUs (Intel Xeon).", "Our DFT code, HSE06 single point with band energies (8 atoms, 64 k-points, bands at 1 k-point): 20 s on 16 vCPUs (Intel Xeon).", "Our DFT code, r²SCAN single point with band energies (8 atoms, 128 k-points, bands at 4 k-points): 5 s on 4 vCPUs (AMD EPYC).", "Our DFT code, r²SCAN DFPT Γ-point phonons, permittivity and Born charges with their ground state (8 atoms, 100 k-points, 400-point k-mesh for the field's response in a reduced basis, 1,176-point k-mesh for the sum of the electric susceptibility): 61 s on 16 vCPUs (AMD EPYC).", "pydefect, finite-size charge corrections, 29 runs: 2 to 6 s each on 4 vCPUs, summing to 75 s.", "Its runs, timed or not, include those on the perfect crystal, and any on an element, but not those behind its hull of competing phases."]}}